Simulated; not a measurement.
{"formula": "BiMnSe2Br", "space_group": "Pnma", "property": "refractive index and optical absorption", "method": {"name": "r²SCAN+rVV10 by independent particles, moved to HSE06's gap, without excitons, local fields, phonons or spin–orbit coupling", "program": "dft", "known_error": "We have no test on magnets, and in our tests on 54 other crystals with direct gaps over 1.2 eV, it missed the refractive index measured below the gap by 3% on average."}, "notes": ["In a magnet one shift for all transitions is crude, and those within an ion's own shell, which colour many such crystals, are missing. Its magnetic order, with its orbitals, has less symmetry than the given structure, and so adds to any difference between polarisations. Domains, or warmth, would average that part out. If p, d or f levels of Bi form a band edge, spin–orbit coupling mixes them, which can brighten a weak or forbidden transition, though not one that parity forbids.", "The onsets share the error of HSE06's gap. In our tests on 44 magnetic insulators of 3d metals, HSE06 missed the measured gap, mostly an edge of absorption, by 0.7 eV on average, and was usually too wide.", "The remaining notes are on the crystal's structure and ground state.", "Without spin–orbit coupling, the gap in r²SCAN+rVV10 of a compound of Pb, Bi or Po can be far wider than the real one, as it is in PbTe and Bi₂Te₃.", "With spin–orbit coupling a gap in r²SCAN+rVV10 is usually too narrow, so it needn't be nearer the real one than the gap without.", "r²SCAN+rVV10 can choose the wrong magnetic order, or give one to a crystal that really has none."], "caution": "Some of these results are doubtful; see the notes after them.", "structure": {"cell": {"a": 9.868, "b": 4.022, "c": 12.853}, "sites": [["Bi", "4c", 0.1968, 0.25, 0.0318], ["Mn", "4c", 0.4943, 0.25, 0.76], ["Se", "4c", 0.2487, 0.25, 0.6792], ["Se", "4c", 0.445, 0.25, 0.3814], ["Br", "4c", 0.067, 0.25, 0.3897]], "relaxed_in": "r²SCAN+rVV10", "starting_structure": "a calculated one from the Open Quantum Materials Database"}, "values": {"refractive_index_at_long_wavelengths": 3.01, "electronic_permittivity": 9.08, "refractive_index_at_589_nm": 3.46, "refractive_index_at_589_nm_by_polarisation": {"along a": 3.25, "along b": 3.65, "along c": 3.47}, "birefringence_at_long_wavelengths": 0.237, "birefringence_at_589_nm": 0.395, "abbe_number": null, "onset_of_direct_absorption_at_1_per_μm_eV": 2.5, "onset_above_band_gap_eV": 0.25, "onset_of_direct_absorption_at_10_per_μm_eV": 2.72, "direct_absorption_at_589_nm_per_μm": 0, "efficiency_of_an_ideal_solar_cell_0.5_μm_thick_by_direct_absorption_percent": 11.3}, "ground_state": {"method": "r²SCAN+rVV10", "program": "dft", "energy_above_hull_meV_per_atom": 0, "magnetic_order": "antiferromagnetic"}, "notes_on_the_results": {"notes": ["Every transition is moved up by 0.58 eV, which makes the least direct gap 2.45 eV, as in HSE06. The band gap in HSE06 is 2.24 eV, and without phonons nothing is absorbed between the two.", "The transition across r²SCAN+rVV10's least direct gap is forbidden or nearly so: its Kane energy 2|p|²/m is under 0.01 eV. The first transition at that point whose mean Kane energy is 1 eV or more lies 0.35 eV higher.", "The polarisations' onsets lie close together: their spread, from where one reaches 1 per μm to where all do, is 0.04 eV.", "Up to 9 eV, the mean ε₂, smoothed, has a peak of 16 at 4.2 eV.", "The mean index rises by 0.7015 from 656 to 486 nm, for an Abbe number of 3.5, which doesn't count, since the crystal absorbs at or near those wavelengths.", "Sunlight (AM1.5G) offers 9.8 mA/cm² above the band gap of 2.24 eV, of which a film 500 nm thick on a mirror, with no reflection at its front, absorbs 6.3 by direct transitions. With only the radiative loss of a perfect absorber with that gap, a film's efficiency would be 11.3%.", "The order of its spins splits polarisations that the given structure makes alike, so the spread of the onsets is unsure, and the birefringence may owe something to that order.", "Spin–orbit coupling, which is left out, narrows the band gap by an estimated 0.64 eV, and may move the onsets by as much. The absorption at 589 nm could then be much stronger. A solar cell's efficiency could be far from this one.", "The remaining notes are on the crystal's structure and ground state.", "The ground state's band edges weren't searched for again with spin–orbit coupling, so its gap with that may be too wide."]}, "run_times": {"this_property": ["HSE06 single point with band energies (40 atoms, 4 k-points, bands at 8 k-points, spin-polarised): 4.0 min on 32 vCPUs (AMD EPYC).", "r²SCAN+rVV10 single point with independent-particle optics, 2 runs (40 atoms, 54 k-points, spin-polarised): 2.9 min (1 k-point for the optics, 110 empty bands) and 2.2 h (224 empty bands) on 16 vCPUs (AMD EPYC).", "Together these used 38 vCPU-hours."]}}